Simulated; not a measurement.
{"formula": "K6SrCl8", "space_group": "Fm-3m", "property": "effective masses", "method": {"name": "r²SCAN+rVV10 without spin–orbit coupling or phonons, as the bare bands' conductivity masses, averaged over each edge's carriers at 300 K", "program": "The DFT code and BoltzTraP2 26.3.1", "known_error": "We have no test on bands as narrow as its holes', whose masses depend strongly on the functional, and whose real carriers often hop as small polarons, while in our tests the electrons' masses of 12 semiconductors were 8% off HSE06's."}, "notes": ["The distance to the next band is the least at one k-point, among the states within 0.1 eV of the edge.", "Spin–orbit coupling splits a degenerate valence top, and in our tests on nine cubic crystals made the holes' density-of-states mass 1.8 times lighter.", "The remaining notes are on the crystal's structure and ground state.", "The gap of a halide in r²SCAN+rVV10 is typically 25 to 35% too narrow, by our tests."], "structure": {"cell": {"a": 12.483}, "sites": [["K", "24d", 0, 0.25, 0.25], ["Sr", "4a", 0, 0, 0], ["Cl", "8c", 0.25, 0.25, 0.25], ["Cl", "24e", 0.2302, 0, 0]], "relaxed_in": "r²SCAN+rVV10", "starting_structure": "a calculated one from the Alexandria database"}, "values": {"electron_mass_mₑ": 0.47, "electron_density_of_states_mass_mₑ": 0.46, "effective_density_of_conduction_states_at_300_K_per_cm3": 7.9e+18, "conduction_bottom_at": "Γ", "distance_to_the_next_conduction_band_eV": 0.89, "hole_mass_mₑ": 6.8, "hole_density_of_states_mass_mₑ": 10, "effective_density_of_valence_states_at_300_K_per_cm3": 8.4e+20, "valence_top_at": "Γ", "distance_to_the_next_valence_band_eV": 0.0}, "ground_state": {"method": "r²SCAN+rVV10", "program": "dft", "energy_above_hull_meV_per_atom": 23, "magnetic_order": "none"}, "notes_on_the_results": {"notes": ["Three bands meet at the valence top, to within 5 meV."]}, "run_times": {"this_property": ["r²SCAN+rVV10 single point with band energies (15 atoms, 3×3×3 k-mesh, bands at 10 k-points): 6 s on 4 vCPUs (AMD EPYC).", "r²SCAN+rVV10 single point with band energies, 4 runs (15 atoms, 3×3×3 k-mesh): from 13 s (bands at 55 k-points) to 37 s (bands at 320 k-points) on 16 vCPUs, summing to 86 s.", "BoltzTraP2, band interpolation and Boltzmann transport (15 atoms, 16 bands, 89 irreducible k-points): 5 s on 4 vCPUs (AMD EPYC).", "Together these used 24 vCPU-minutes."]}}